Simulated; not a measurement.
{"formula": "SmNiGa2", "space_group": "Cmmm", "property": "optical response and colour of a metal", "method": {"name": "r²SCAN", "program": "our DFT code", "known_error": "In our tests on 21 metals, its reflectance near 633 nm missed the measured one by 4 percentage points in the median, but by 19 to 28 in copper, TiN and AuAl₂, and in an earlier test by 38 in VN."}, "notes": ["The spectrum is that of independent particles, without local fields or spin–orbit coupling. The free electrons' damping isn't calculated, but taken as 0.1 eV. The transitions between bands are smeared by 0.1 eV, and their lifetimes, which would smooth peaks and dips, are left out.", "A reflectance is a flat surface's at normal incidence, and the colour is that of its mirror reflection in daylight. They and ε are means over polarisations. The film is free-standing and has that mean ε, and the sunlight is AM1.5G. The sphere is far smaller than the wavelength, and a value for a range is a mean over photon energy. The dip is the lowest clear local minimum from 390 to 750 nm, and its place is only rough.", "The 4f electrons of Sm are held in the core, so every transition from or to them is missing.", "The lowest plasmon is taken as the first energy at which ε₁ rises through zero with an ε₂ under 2, or under 5 if that zero is sharp. The strongest peak of energy loss can lie far higher. Over 8 eV ε₁ often grazes zero, so the plasmon can be many eV wide, and another zero could have counted. Its energy hasn't been tested against measurement.", "The remaining notes are on the crystal's structure and ground state.", "Sm is calculated as trivalent, with its 4f electrons held in the core, so their moment and levels are left out. Its PAW file is pslibrary's, regenerated with an added f projector that was set by agreement with VASP."], "caution": "The crystal's structure or ground state is in some doubt; see the notes after the results.", "structure": {"cell": {"a": 4.137, "b": 17.349, "c": 4.1}, "sites": [["Sm", "4i", 0, 0.358, 0], ["Ni", "4j", 0, 0.0733, 0.5], ["Ga", "2a", 0, 0, 0], ["Ga", "2c", 0.5, 0, 0.5], ["Ga", "4j", 0, 0.2093, 0.5]], "relaxed_in": "r²SCAN", "starting_structure": "a calculated one from the Materials Project"}, "values": {"unscreened_plasma_energy_of_free_electrons_eV": 4.78, "least_unscreened_plasma_energy_over_polarisations_eV": 2.43, "polarisation_of_plasmon_and_onset": "along c", "lowest_plasmon_eV": 14.09, "interband_onset_eV": null, "reflectance_percent": {"450 nm": 38, "550 nm": 45, "633 nm": 51, "650 nm": 53}, "permittivity_at_633_nm": {"ε1": -3.5, "ε2": 13}, "dip_in_reflectance": {"wavelength_nm": 400, "reflectance_percent": 35}, "interband_ε2": {"0.5 eV": 36, "0.75 eV": 30, "1 eV": 24, "1.25 eV": 22, "1.5 eV": 18, "2 eV": 12, "3 eV": 8.6, "5 eV": 9.5}, "plasmonic_quality_−ε1/ε2_at_633_nm": 0.27, "colour_CIELAB": {"L*": 73, "a*": 1, "b*": 7, "C*": 7}, "sunlight_absorbed_by_an_opaque_piece_percent": 43, "daylight_through_a_10_nm_film_percent": 37, "width_of_hyperbolic_range_eV": 0.0, "absorption_of_a_small_sphere_in_water_um2_per_um3": {"400 to 700 nm": 22, "700 to 1350 nm": 6.7}, "mean_interband_ε2_from_800_to_2500_nm": 25}, "ground_state": {"method": "r²SCAN", "program": "our DFT code", "energy_above_hull_meV_per_atom": 0, "magnetic_order_without_4f_moments": "none"}, "notes_on_the_results": {"notes": ["The free electrons' plasma energy is 4.78 eV (5.4 along a, 2.4 along b and 5.8 along c). The plasmon is given for light polarised along c, where the crystal conducts best. That polarisation's ε₁ first rises through zero at 2.13 eV, but with an ε₂ of 7.9 that is too damped to count as a plasmon. The lowest zero that is sharp, or has little loss, is the plasmon at 14.09 eV.", "Up to 8 eV, the mean ε₂ of the transitions between bands has a local peak of 11 at 3.8 eV. For light polarised along c, the ε₂ of the transitions between bands is already over 1 at 0.3 eV, the lowest energy that is looked at, so no onset is given. A clear window, in which it stays under 1 just above the plasmon, is looked for only where the plasmon lies under 5 eV.", "At 633 nm, by axis, ε is −2.3 + 9.2i along a, −5.4 + 21i along b and −2.7 + 8.2i along c. Depending on the polarisation, it reflects 47% along a, 60% along b and 47% along c, a contrast of 13 points.", "The absorption of a small sphere of it in water has no strong, clear peak between 0.5 and 5 eV, but rises to 51 μm² per μm³ by 5 eV. The sphere's plasmon needs ε₁ near −3.5 and a small ε₂.", "From 0.64 eV to 1.55 eV, ε₁ is negative for one polarisation and positive for another, and that is the widest of several such stretches. But to count as hyperbolic it has to be larger in size than ε₂ in both, and no such range is 0.05 eV wide. Within that stretch it comes nearest at 1.00 eV, where ε is −22 + 28i along a, 13 + 32i along b and −26 + 20i along c.", "The remaining notes are on the crystal's structure and ground state.", "Learned potentials relaxed some other structures of this formula and put them higher, and DFT didn't calculate them, so one may still be lower."]}, "run_times": {"this_property": ["Our DFT code, r²SCAN single point with independent-particle optics (8 atoms, 432 k-points, 64 empty bands): 24 min on 4 vCPUs (AMD EPYC)."]}}